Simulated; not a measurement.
{"formula": "Ca2CoScO6", "space_group": "P2_1/c", "property": "refractive index and optical absorption", "method": {"name": "r²SCAN+U by independent particles, moved to HSE06's gap, without excitons, local fields, phonons or spin–orbit coupling", "program": "dft", "known_error": "We have no test on magnets, and in our tests on 54 other crystals with direct gaps over 1.2 eV, it missed the refractive index measured below the gap by 3% on average."}, "notes": ["The onsets share the error of HSE06's gap. In our tests on 44 magnetic insulators of 3d metals, HSE06 missed the measured gap, mostly an edge of absorption, by 0.7 eV on average, and was usually too wide.", "The remaining notes are on the crystal's structure and ground state.", "In our tests on oxides, the gap in r²SCAN with a U missed measured ones by 0.5 eV on average, and was about as often too wide as too narrow.", "r²SCAN+U can choose the wrong magnetic order, or give one to a crystal that really has none."], "caution": "Some of these results are doubtful; see the notes after them.", "structure": {"cell": {"a": 5.34, "b": 5.452, "c": 9.305, "beta": 124.66}, "sites": [["Ca", "4e", 0.2393, 0.0473, 0.75], ["Co", "2a", 0, 0, 0], ["Sc", "2d", 0.5, 0, 0.5], ["O", "4e", 0.1482, 0.222, 0.4586], ["O", "4e", 0.2379, 0.6946, 0.4601], ["O", "4e", 0.3148, 0.0207, 0.2371]], "relaxed_in": "r²SCAN+U (U = 2.3 eV on Co)", "starting_structure": "a calculated one from the Alexandria database"}, "values": {"refractive_index_at_long_wavelengths": 2.75, "electronic_permittivity": 7.55, "refractive_index_at_589_nm": 3.87, "refractive_index_at_589_nm_by_polarisation": {"at 23° from c": 3.76, "at 15° from b": 3.89, "at 58° from a": 3.95}, "birefringence_at_long_wavelengths": 0.038, "birefringence_at_589_nm": 0.194, "abbe_number": null, "onset_of_direct_absorption_at_1_per_μm_eV": 1.87, "onset_above_band_gap_eV": 0.09, "onset_of_direct_absorption_at_10_per_μm_eV": 2.06, "direct_absorption_at_589_nm_per_μm": 13, "efficiency_of_an_ideal_solar_cell_0.5_μm_thick_by_direct_absorption_percent": 24.5}, "ground_state": {"method": "r²SCAN+U", "program": "dft", "energy_above_hull_meV_per_atom": 99, "magnetic_order": "antiferromagnetic"}, "notes_on_the_results": {"notes": ["Every transition is moved up by 0.98 eV, which makes the least direct gap 1.78 eV, as in HSE06. That is also its band gap.", "The transition across r²SCAN+U's least direct gap is forbidden or nearly so: its Kane energy 2|p|²/m is under 0.01 eV. No transition at that point up to 3.0 eV higher has a mean Kane energy of 1 eV.", "The polarisations' onsets lie close together: their spread, from where one reaches 1 per μm to where all do, is 0.05 eV.", "Up to 9 eV, the mean ε₂, smoothed by 0.1 eV, has peaks of 13 at 2.7 eV, 4.4 at 5.5 eV and 4.6 at 7.2 eV.", "Light of 589 nm lies above the direct gap, so the index there is the real part of a complex one, which we haven't tested and which can change fast with the wavelength. The mean index rises by 0.0658 from 656 to 486 nm, for an Abbe number of 43.6, which doesn't count, since the crystal absorbs at or near those wavelengths.", "Sunlight (AM1.5G) offers 20.3 mA/cm² above the band gap of 1.78 eV, of which a film 500 nm thick on a mirror, with no reflection at its front, absorbs 18.1. With only the radiative loss of a perfect absorber with that gap, a film's efficiency would be 24.5%. That is as uncertain as the absorption near the edge.", "The shift exceeds the gap that it corrects, so the strength of the absorption near the edge is uncertain. Where that absorption is strong, the index is uncertain too, even at long wavelengths. In a magnet one shift for all transitions is crude, and those within an ion's own shell, which colour many such crystals, are missing."]}, "run_times": {"this_property": ["HSE06 single point (40 atoms, 16 k-points, spin-polarised): 4.8 min on 16 vCPUs (AMD EPYC).", "r²SCAN+U single point with independent-particle optics (40 atoms, 96 k-points, 352 bands, k·p interpolation between the k-points, spin-polarised): 6.0 min on 16 vCPUs (AMD EPYC).", "r²SCAN+U single point with independent-particle optics (40 atoms, 96 k-points, 1 k-point for the optics, 129 empty bands, spin-polarised): 7.5 min on 16 vCPUs (AMD EPYC).", "Together these used 4.9 vCPU-hours."]}}